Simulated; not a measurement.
{"series": "on several surfaces: SiH₂(NEt₂)₂ dissociates at its bond to NEt₂", "what_changes": "the surface", "about": "These values are gathered from the members' own records, and the series may have further members that aren't given here. A pair of members is compared in the methods that have both. The methods disagree on it if two put it in opposite orders, each by more than any stated margin, and it's otherwise too close to tell if one is within that margin. Signs are counted likewise. A percentage is null where the mean size is within the margin. Agreement between methods doesn't show that they're right.", "quantities": [{"quantity": "the barrier from the lowest earlier minimum on the surface to the saddle, in eV", "methods_and_checks": [{"for": ["bare Si(100), with buckled dimers (p(2×2))", "bare amorphous InGaZnO₄", "bare anatase TiO₂(101)", "bare monoclinic ZrO₂(-111)", "bare α-Al₂O₃(0001)", "bare β-Si₃N₄(0001)"], "about": "Plane-wave PAW DFT on slabs in VASP 6.6.1, with no zero-point terms. A learned potential proposed the structures, r²SCAN+rVV10 converged them, and any other method is a single point on those. This sort of step missed our check against measurements. Against 2 measured activation energies of water's and methanol's sticking on Si(001), with zero-point terms added, r²SCAN+rVV10 was off by 0.45 eV on average (123% of their mean size), and too low in each. On the same structures the error was 0.27 eV (74%) in HSE06-D3(BJ), 0.33 eV (92%) in rev-vdW-DF2, 0.15 eV (40%) in RPBE. An apparent activation energy of sticking is only a rough measure of the saddle's energy from the gas. No precursor was checked. These checks, and any counts of repeated searches, are from calculations in our DFT code, another code. On our DFT code's structures for 81 cases, VASP's barriers and energies differed from that code's by a mean 0.016 eV in r²SCAN+rVV10 (1.4% of their mean size), by 0.009 eV or less in HSE06-D3(BJ) and RPBE (under 1%), and by 0.031 eV in rev-vdW-DF2 (3%). In the 38 quickest of 64 cases that were repeated whole, r²SCAN+rVV10's values differed by a median 0.013 eV (1%). But three of those searches ended with another path or site, and had values up to fourfold, or 1.5 eV, apart. RPBE has no dispersion term, so can put a state that dispersion binds, as it does a large adsorbed molecule, far too high. The methods' agreement is therefore also counted without it."}, {"for": ["bare α-quartz SiO₂(0001), closed by siloxane bridges"], "about": "Plane-wave PAW DFT on slabs in VASP 6.6.1, with no zero-point terms. A learned potential proposed the structures, r²SCAN+rVV10 converged them, and any other method is a single point on those. This sort of step missed our check against measurements. Against 2 measured activation energies of water's and methanol's sticking on Si(001), with zero-point terms added, r²SCAN+rVV10 was off by 0.45 eV on average (123% of their mean size), and too low in each. On the same structures the error was 0.27 eV (74%) in HSE06-D3(BJ), 0.33 eV (92%) in rev-vdW-DF2, 0.15 eV (40%) in RPBE. An apparent activation energy of sticking is only a rough measure of the saddle's energy from the gas. No precursor was checked. These checks, and any counts of repeated searches, are from calculations in our DFT code, another code. On our DFT code's structures for 81 cases, VASP's barriers and energies differed from that code's by a mean 0.016 eV in r²SCAN+rVV10 (1.4% of their mean size), by 0.009 eV or less in HSE06-D3(BJ) and RPBE (under 1%), and by 0.031 eV in rev-vdW-DF2 (3%). In the 38 quickest of 64 cases that were repeated whole, r²SCAN+rVV10's values differed by a median 0.013 eV (1%). But three of those searches ended with another path or site, and had values up to fourfold, or 1.5 eV, apart. RPBE has no dispersion term, so can put a state that dispersion binds, as it does a large adsorbed molecule, far too high. The methods' agreement is therefore also counted without it. A value “on a cluster” is a hybrid's on the slab, corrected to the named method on a cluster that is cut from it, and so isn't independent of that hybrid's."}], "members": [{"member": "bare Si(100), with buckled dimers (p(2×2))", "note": "Its value was withheld."}, {"member": "bare amorphous InGaZnO₄", "note": "Its value was withheld."}, {"member": "bare anatase TiO₂(101)", "note": "Its own record lists a doubt. In its adsorbed state a bond of the gas is already over 20% longer.", "r²SCAN+rVV10": 0.02, "HSE06-D3(BJ)": 0.04, "rev-vdW-DF2": -0.01, "RPBE": -0.09}, {"member": "bare monoclinic ZrO₂(-111)", "note": "Its own record lists a doubt. ", "r²SCAN+rVV10": 0.29, "HSE06-D3(BJ)": 0.29, "rev-vdW-DF2": 0.28, "RPBE": 0.61}, {"member": "bare α-Al₂O₃(0001)", "note": "Its own record lists a doubt. Its saddle is very loose, or another motion's.", "r²SCAN+rVV10": 1.54, "HSE06-D3(BJ)": 1.47, "rev-vdW-DF2": 1.47, "RPBE": 1.31}, {"member": "bare α-quartz SiO₂(0001), closed by siloxane bridges", "note": "Its own record lists a doubt. Its saddle is very loose, or another motion's.", "r²SCAN+rVV10": 3.7, "HSE06-D3(BJ)": 3.75, "rev-vdW-DF2": 3.52, "RPBE": 4.43, "ωB97M-V on a cluster": 3.61}, {"member": "bare β-Si₃N₄(0001)", "note": "Its own record lists a doubt. In its adsorbed state a bond of the gas is already over 20% longer.", "r²SCAN+rVV10": 2.87, "HSE06-D3(BJ)": 2.89, "rev-vdW-DF2": 2.66, "RPBE": 2.16}], "agreement": {"margin": 0.03, "all methods but RPBE and ωB97M-V on a cluster": {"on_each_member's_sign": {"agree": 4, "disagree": 0, "too_close_to_tell": 1}, "on_each_pair's_order": {"agree": 10, "disagree": 0}}, "all methods": {"on_each_member's_sign": {"agree": 4, "disagree": 1}, "on_each_pair's_order": {"agree": 10, "disagree": 0}}, "HSE06-D3(BJ) against r²SCAN+rVV10": {"on_each_member's_sign": {"agree": 4, "disagree": 0, "too_close_to_tell": 1}, "on_each_pair's_order": {"agree": 10, "disagree": 0}, "mean_difference": 0.004, "mean_absolute_difference_as_percent_of_the_mean_size": 1.9, "mean_absolute_difference_in_changes_between_members_as_percent_of_their_mean_size": 2.6}, "rev-vdW-DF2 against r²SCAN+rVV10": {"on_each_member's_sign": {"agree": 4, "disagree": 0, "too_close_to_tell": 1}, "on_each_pair's_order": {"agree": 10, "disagree": 0}, "mean_difference": -0.1, "mean_absolute_difference_as_percent_of_the_mean_size": 5.9, "mean_absolute_difference_in_changes_between_members_as_percent_of_their_mean_size": 5.5}, "RPBE against r²SCAN+rVV10": {"on_each_member's_sign": {"agree": 4, "disagree": 0, "too_close_to_tell": 1}, "on_each_pair's_order": {"agree": 10, "disagree": 0}, "mean_difference": 0.0, "mean_absolute_difference_as_percent_of_the_mean_size": 24.9, "mean_absolute_difference_in_changes_between_members_as_percent_of_their_mean_size": 34.5}}}, {"quantity": "the largest rise on the whole way from the reactants to the products, any desorption included, in eV", "methods_and_checks": [{"for": ["bare Si(100), with buckled dimers (p(2×2))", "bare amorphous InGaZnO₄", "bare anatase TiO₂(101)", "bare monoclinic ZrO₂(-111)", "bare α-Al₂O₃(0001)", "bare β-Si₃N₄(0001)"], "about": "Plane-wave PAW DFT on slabs in VASP 6.6.1, with no zero-point terms. A learned potential proposed the structures, r²SCAN+rVV10 converged them, and any other method is a single point on those. This sort of step missed our check against measurements. Against 2 measured activation energies of water's and methanol's sticking on Si(001), with zero-point terms added, r²SCAN+rVV10 was off by 0.45 eV on average (123% of their mean size), and too low in each. On the same structures the error was 0.27 eV (74%) in HSE06-D3(BJ), 0.33 eV (92%) in rev-vdW-DF2, 0.15 eV (40%) in RPBE. An apparent activation energy of sticking is only a rough measure of the saddle's energy from the gas. No precursor was checked. These checks, and any counts of repeated searches, are from calculations in our DFT code, another code. On our DFT code's structures for 81 cases, VASP's barriers and energies differed from that code's by a mean 0.016 eV in r²SCAN+rVV10 (1.4% of their mean size), by 0.009 eV or less in HSE06-D3(BJ) and RPBE (under 1%), and by 0.031 eV in rev-vdW-DF2 (3%). In the 38 quickest of 64 cases that were repeated whole, r²SCAN+rVV10's values differed by a median 0.013 eV (1%). But three of those searches ended with another path or site, and had values up to fourfold, or 1.5 eV, apart. RPBE has no dispersion term, so can put a state that dispersion binds, as it does a large adsorbed molecule, far too high. The methods' agreement is therefore also counted without it."}, {"for": ["bare α-quartz SiO₂(0001), closed by siloxane bridges"], "about": "Plane-wave PAW DFT on slabs in VASP 6.6.1, with no zero-point terms. A learned potential proposed the structures, r²SCAN+rVV10 converged them, and any other method is a single point on those. This sort of step missed our check against measurements. Against 2 measured activation energies of water's and methanol's sticking on Si(001), with zero-point terms added, r²SCAN+rVV10 was off by 0.45 eV on average (123% of their mean size), and too low in each. On the same structures the error was 0.27 eV (74%) in HSE06-D3(BJ), 0.33 eV (92%) in rev-vdW-DF2, 0.15 eV (40%) in RPBE. An apparent activation energy of sticking is only a rough measure of the saddle's energy from the gas. No precursor was checked. These checks, and any counts of repeated searches, are from calculations in our DFT code, another code. On our DFT code's structures for 81 cases, VASP's barriers and energies differed from that code's by a mean 0.016 eV in r²SCAN+rVV10 (1.4% of their mean size), by 0.009 eV or less in HSE06-D3(BJ) and RPBE (under 1%), and by 0.031 eV in rev-vdW-DF2 (3%). In the 38 quickest of 64 cases that were repeated whole, r²SCAN+rVV10's values differed by a median 0.013 eV (1%). But three of those searches ended with another path or site, and had values up to fourfold, or 1.5 eV, apart. RPBE has no dispersion term, so can put a state that dispersion binds, as it does a large adsorbed molecule, far too high. The methods' agreement is therefore also counted without it. A value “on a cluster” is a hybrid's on the slab, corrected to the named method on a cluster that is cut from it, and so isn't independent of that hybrid's."}], "members": [{"member": "bare Si(100), with buckled dimers (p(2×2))", "note": "Its value was withheld."}, {"member": "bare amorphous InGaZnO₄", "note": "Its value was withheld."}, {"member": "bare anatase TiO₂(101)", "note": "Its own record lists a doubt. In its adsorbed state a bond of the gas is already over 20% longer.", "r²SCAN+rVV10": 0.02, "HSE06-D3(BJ)": 0.04, "rev-vdW-DF2": 0.0, "RPBE": 1.34}, {"member": "bare monoclinic ZrO₂(-111)", "note": "Its own record lists a doubt. ", "r²SCAN+rVV10": 0.29, "HSE06-D3(BJ)": 0.29, "rev-vdW-DF2": 0.28, "RPBE": 1.15}, {"member": "bare α-Al₂O₃(0001)", "note": "Its own record lists a doubt. Its saddle is very loose, or another motion's.", "r²SCAN+rVV10": 1.54, "HSE06-D3(BJ)": 1.47, "rev-vdW-DF2": 1.47, "RPBE": 1.31}, {"member": "bare α-quartz SiO₂(0001), closed by siloxane bridges", "note": "Its own record lists a doubt. Its saddle is very loose, or another motion's.", "r²SCAN+rVV10": 3.7, "HSE06-D3(BJ)": 3.75, "rev-vdW-DF2": 3.52, "RPBE": 4.79, "ωB97M-V on a cluster": 3.61}, {"member": "bare β-Si₃N₄(0001)", "note": "Its own record lists a doubt. In its adsorbed state a bond of the gas is already over 20% longer.", "r²SCAN+rVV10": 2.87, "HSE06-D3(BJ)": 2.89, "rev-vdW-DF2": 2.66, "RPBE": 2.16}], "agreement": {"margin": 0.03, "all methods but RPBE and ωB97M-V on a cluster": {"on_each_member's_sign": {"agree": 4, "disagree": 0, "too_close_to_tell": 1}, "on_each_pair's_order": {"agree": 10, "disagree": 0}}, "all methods": {"on_each_member's_sign": {"agree": 4, "disagree": 0, "too_close_to_tell": 1}, "on_each_pair's_order": {"agree": 8, "disagree": 1, "too_close_to_tell": 1}}, "HSE06-D3(BJ) against r²SCAN+rVV10": {"on_each_member's_sign": {"agree": 4, "disagree": 0, "too_close_to_tell": 1}, "on_each_pair's_order": {"agree": 10, "disagree": 0}, "mean_difference": 0.004, "mean_absolute_difference_as_percent_of_the_mean_size": 1.9, "mean_absolute_difference_in_changes_between_members_as_percent_of_their_mean_size": 2.6}, "rev-vdW-DF2 against r²SCAN+rVV10": {"on_each_member's_sign": {"agree": 4, "disagree": 0, "too_close_to_tell": 1}, "on_each_pair's_order": {"agree": 10, "disagree": 0}, "mean_difference": -0.098, "mean_absolute_difference_as_percent_of_the_mean_size": 5.8, "mean_absolute_difference_in_changes_between_members_as_percent_of_their_mean_size": 5.6}, "RPBE against r²SCAN+rVV10": {"on_each_member's_sign": {"agree": 4, "disagree": 0, "too_close_to_tell": 1}, "on_each_pair's_order": {"agree": 8, "disagree": 1, "too_close_to_tell": 1}, "mean_difference": 0.466, "mean_absolute_difference_as_percent_of_the_mean_size": 50.0, "mean_absolute_difference_in_changes_between_members_as_percent_of_their_mean_size": 54.1}}}, {"quantity": "the saddle's energy from the gas, in eV", "methods_and_checks": [{"for": ["bare Si(100), with buckled dimers (p(2×2))", "bare amorphous InGaZnO₄", "bare anatase TiO₂(101)", "bare monoclinic ZrO₂(-111)", "bare α-Al₂O₃(0001)", "bare β-Si₃N₄(0001)"], "about": "Plane-wave PAW DFT on slabs in VASP 6.6.1, with no zero-point terms. A learned potential proposed the structures, r²SCAN+rVV10 converged them, and any other method is a single point on those. This sort of step missed our check against measurements. Against 2 measured activation energies of water's and methanol's sticking on Si(001), with zero-point terms added, r²SCAN+rVV10 was off by 0.45 eV on average (123% of their mean size), and too low in each. On the same structures the error was 0.27 eV (74%) in HSE06-D3(BJ), 0.33 eV (92%) in rev-vdW-DF2, 0.15 eV (40%) in RPBE. An apparent activation energy of sticking is only a rough measure of the saddle's energy from the gas. No precursor was checked. These checks, and any counts of repeated searches, are from calculations in our DFT code, another code. On our DFT code's structures for 81 cases, VASP's barriers and energies differed from that code's by a mean 0.016 eV in r²SCAN+rVV10 (1.4% of their mean size), by 0.009 eV or less in HSE06-D3(BJ) and RPBE (under 1%), and by 0.031 eV in rev-vdW-DF2 (3%). In the 38 quickest of 64 cases that were repeated whole, r²SCAN+rVV10's values differed by a median 0.013 eV (1%). But three of those searches ended with another path or site, and had values up to fourfold, or 1.5 eV, apart. RPBE has no dispersion term, so can put a state that dispersion binds, as it does a large adsorbed molecule, far too high. The methods' agreement is therefore also counted without it."}, {"for": ["bare α-quartz SiO₂(0001), closed by siloxane bridges"], "about": "Plane-wave PAW DFT on slabs in VASP 6.6.1, with no zero-point terms. A learned potential proposed the structures, r²SCAN+rVV10 converged them, and any other method is a single point on those. This sort of step missed our check against measurements. Against 2 measured activation energies of water's and methanol's sticking on Si(001), with zero-point terms added, r²SCAN+rVV10 was off by 0.45 eV on average (123% of their mean size), and too low in each. On the same structures the error was 0.27 eV (74%) in HSE06-D3(BJ), 0.33 eV (92%) in rev-vdW-DF2, 0.15 eV (40%) in RPBE. An apparent activation energy of sticking is only a rough measure of the saddle's energy from the gas. No precursor was checked. These checks, and any counts of repeated searches, are from calculations in our DFT code, another code. On our DFT code's structures for 81 cases, VASP's barriers and energies differed from that code's by a mean 0.016 eV in r²SCAN+rVV10 (1.4% of their mean size), by 0.009 eV or less in HSE06-D3(BJ) and RPBE (under 1%), and by 0.031 eV in rev-vdW-DF2 (3%). In the 38 quickest of 64 cases that were repeated whole, r²SCAN+rVV10's values differed by a median 0.013 eV (1%). But three of those searches ended with another path or site, and had values up to fourfold, or 1.5 eV, apart. RPBE has no dispersion term, so can put a state that dispersion binds, as it does a large adsorbed molecule, far too high. The methods' agreement is therefore also counted without it. A value “on a cluster” is a hybrid's on the slab, corrected to the named method on a cluster that is cut from it, and so isn't independent of that hybrid's."}], "members": [{"member": "bare Si(100), with buckled dimers (p(2×2))", "note": "Its value was withheld."}, {"member": "bare amorphous InGaZnO₄", "note": "Its own record lists a doubt. It lies at whichever site of one amorphous patch its own search chose, so a difference from another member can be that of their sites. Its saddle is very loose, or another motion's.", "r²SCAN+rVV10": -1.94, "HSE06-D3(BJ)": -1.86, "rev-vdW-DF2": -1.48, "RPBE": 0.84}, {"member": "bare anatase TiO₂(101)", "note": "Its own record lists a doubt. In its adsorbed state a bond of the gas is already over 20% longer.", "r²SCAN+rVV10": -1.41, "HSE06-D3(BJ)": -1.56, "rev-vdW-DF2": -1.12, "RPBE": 1.25}, {"member": "bare monoclinic ZrO₂(-111)", "note": "Its own record lists a doubt. ", "r²SCAN+rVV10": -0.8, "HSE06-D3(BJ)": -1.09, "rev-vdW-DF2": -0.66, "RPBE": 1.07}, {"member": "bare α-Al₂O₃(0001)", "note": "Its own record lists a doubt. Its saddle is very loose, or another motion's.", "r²SCAN+rVV10": -1.84, "HSE06-D3(BJ)": -2.12, "rev-vdW-DF2": -1.68, "RPBE": 0.2}, {"member": "bare α-quartz SiO₂(0001), closed by siloxane bridges", "note": "Its own record lists a doubt. Its saddle is very loose, or another motion's.", "r²SCAN+rVV10": 3.11, "HSE06-D3(BJ)": 3.04, "rev-vdW-DF2": 2.96, "RPBE": 4.79, "ωB97M-V on a cluster": 2.92}, {"member": "bare β-Si₃N₄(0001)", "note": "Its own record lists a doubt. In its adsorbed state a bond of the gas is already over 20% longer.", "r²SCAN+rVV10": -1.17, "HSE06-D3(BJ)": -1.36, "rev-vdW-DF2": -1.04, "RPBE": 0.91}], "agreement": {"margin": 0.03, "all methods but RPBE and ωB97M-V on a cluster": {"on_each_member's_sign": {"agree": 6, "disagree": 0}, "on_each_pair's_order": {"agree": 14, "disagree": 1}}, "all methods": {"on_each_member's_sign": {"agree": 1, "disagree": 5}, "on_each_pair's_order": {"agree": 12, "disagree": 3}}, "HSE06-D3(BJ) against r²SCAN+rVV10": {"on_each_member's_sign": {"agree": 6, "disagree": 0}, "on_each_pair's_order": {"agree": 14, "disagree": 1}, "mean_difference": -0.15, "mean_absolute_difference_as_percent_of_the_mean_size": 10.3, "mean_absolute_difference_in_changes_between_members_as_percent_of_their_mean_size": 8.8}, "rev-vdW-DF2 against r²SCAN+rVV10": {"on_each_member's_sign": {"agree": 6, "disagree": 0}, "on_each_pair's_order": {"agree": 14, "disagree": 1}, "mean_difference": 0.172, "mean_absolute_difference_as_percent_of_the_mean_size": 13.0, "mean_absolute_difference_in_changes_between_members_as_percent_of_their_mean_size": 12.4}, "RPBE against r²SCAN+rVV10": {"on_each_member's_sign": {"agree": 1, "disagree": 5}, "on_each_pair's_order": {"agree": 12, "disagree": 3}, "mean_difference": 2.19, "mean_absolute_difference_as_percent_of_the_mean_size": 127.7, "mean_absolute_difference_in_changes_between_members_as_percent_of_their_mean_size": 27.6}}}, {"quantity": "the adsorption energy, in eV", "methods_and_checks": [{"for": ["bare Si(100), with buckled dimers (p(2×2))", "bare amorphous InGaZnO₄", "bare anatase TiO₂(101)", "bare monoclinic ZrO₂(-111)", "bare α-Al₂O₃(0001)", "bare β-Si₃N₄(0001)"], "about": "Plane-wave PAW DFT on slabs in VASP 6.6.1, with no zero-point terms. A learned potential proposed the structures, r²SCAN+rVV10 converged them, and any other method is a single point on those. This sort of step missed our check against measurements. Against 2 measured activation energies of water's and methanol's sticking on Si(001), with zero-point terms added, r²SCAN+rVV10 was off by 0.45 eV on average (123% of their mean size), and too low in each. On the same structures the error was 0.27 eV (74%) in HSE06-D3(BJ), 0.33 eV (92%) in rev-vdW-DF2, 0.15 eV (40%) in RPBE. An apparent activation energy of sticking is only a rough measure of the saddle's energy from the gas. No precursor was checked. These checks, and any counts of repeated searches, are from calculations in our DFT code, another code. On our DFT code's structures for 81 cases, VASP's barriers and energies differed from that code's by a mean 0.016 eV in r²SCAN+rVV10 (1.4% of their mean size), by 0.009 eV or less in HSE06-D3(BJ) and RPBE (under 1%), and by 0.031 eV in rev-vdW-DF2 (3%). In the 38 quickest of 64 cases that were repeated whole, r²SCAN+rVV10's values differed by a median 0.013 eV (1%). But three of those searches ended with another path or site, and had values up to fourfold, or 1.5 eV, apart. RPBE has no dispersion term, so can put a state that dispersion binds, as it does a large adsorbed molecule, far too high. The methods' agreement is therefore also counted without it."}, {"for": ["bare α-quartz SiO₂(0001), closed by siloxane bridges"], "about": "Plane-wave PAW DFT on slabs in VASP 6.6.1, with no zero-point terms. A learned potential proposed the structures, r²SCAN+rVV10 converged them, and any other method is a single point on those. This sort of step missed our check against measurements. Against 2 measured activation energies of water's and methanol's sticking on Si(001), with zero-point terms added, r²SCAN+rVV10 was off by 0.45 eV on average (123% of their mean size), and too low in each. On the same structures the error was 0.27 eV (74%) in HSE06-D3(BJ), 0.33 eV (92%) in rev-vdW-DF2, 0.15 eV (40%) in RPBE. An apparent activation energy of sticking is only a rough measure of the saddle's energy from the gas. No precursor was checked. These checks, and any counts of repeated searches, are from calculations in our DFT code, another code. On our DFT code's structures for 81 cases, VASP's barriers and energies differed from that code's by a mean 0.016 eV in r²SCAN+rVV10 (1.4% of their mean size), by 0.009 eV or less in HSE06-D3(BJ) and RPBE (under 1%), and by 0.031 eV in rev-vdW-DF2 (3%). In the 38 quickest of 64 cases that were repeated whole, r²SCAN+rVV10's values differed by a median 0.013 eV (1%). But three of those searches ended with another path or site, and had values up to fourfold, or 1.5 eV, apart. RPBE has no dispersion term, so can put a state that dispersion binds, as it does a large adsorbed molecule, far too high. The methods' agreement is therefore also counted without it. A value “on a cluster” is a hybrid's on the slab, corrected to the named method on a cluster that is cut from it, and so isn't independent of that hybrid's."}], "members": [{"member": "bare Si(100), with buckled dimers (p(2×2))", "note": "Its own record lists a doubt.", "r²SCAN+rVV10": -1.79, "HSE06-D3(BJ)": -1.95, "rev-vdW-DF2": -1.7, "RPBE": 0.72}, {"member": "bare amorphous InGaZnO₄", "note": "Its value was withheld."}, {"member": "bare anatase TiO₂(101)", "note": "Its own record lists a doubt. In its adsorbed state a bond of the gas is already over 20% longer.", "r²SCAN+rVV10": -1.43, "HSE06-D3(BJ)": -1.6, "rev-vdW-DF2": -1.11, "RPBE": 1.34}, {"member": "bare monoclinic ZrO₂(-111)", "note": "Its own record lists a doubt. Its adsorbed state lies past the path's highest saddle, and isn't the one in which the gas first binds. ", "r²SCAN+rVV10": -1.84, "HSE06-D3(BJ)": -2.08, "rev-vdW-DF2": -1.45, "RPBE": 1.15}, {"member": "bare α-Al₂O₃(0001)", "note": "Its own record lists a doubt.", "r²SCAN+rVV10": -3.38, "HSE06-D3(BJ)": -3.59, "rev-vdW-DF2": -3.15, "RPBE": -1.11}, {"member": "bare α-quartz SiO₂(0001), closed by siloxane bridges", "note": "Its own record lists a doubt.", "r²SCAN+rVV10": -0.59, "HSE06-D3(BJ)": -0.71, "rev-vdW-DF2": -0.55, "RPBE": 0.37, "ωB97M-V on a cluster": -0.69}, {"member": "bare β-Si₃N₄(0001)", "note": "Its own record lists a doubt. Its adsorbed state lies past the path's highest saddle, and isn't the one in which the gas first binds. In its adsorbed state a bond of the gas is already over 20% longer.", "r²SCAN+rVV10": -4.59, "HSE06-D3(BJ)": -4.91, "rev-vdW-DF2": -4.22, "RPBE": -1.74}], "agreement": {"margin": 0.03, "all methods but RPBE and ωB97M-V on a cluster": {"on_each_member's_sign": {"agree": 6, "disagree": 0}, "on_each_pair's_order": {"agree": 14, "disagree": 1}}, "all methods": {"on_each_member's_sign": {"agree": 2, "disagree": 4}, "on_each_pair's_order": {"agree": 11, "disagree": 4}}, "HSE06-D3(BJ) against r²SCAN+rVV10": {"on_each_member's_sign": {"agree": 6, "disagree": 0}, "on_each_pair's_order": {"agree": 15, "disagree": 0}, "mean_difference": -0.203, "mean_absolute_difference_as_percent_of_the_mean_size": 9.0, "mean_absolute_difference_in_changes_between_members_as_percent_of_their_mean_size": 4.9}, "rev-vdW-DF2 against r²SCAN+rVV10": {"on_each_member's_sign": {"agree": 6, "disagree": 0}, "on_each_pair's_order": {"agree": 14, "disagree": 1}, "mean_difference": 0.24, "mean_absolute_difference_as_percent_of_the_mean_size": 10.6, "mean_absolute_difference_in_changes_between_members_as_percent_of_their_mean_size": 10.3}, "RPBE against r²SCAN+rVV10": {"on_each_member's_sign": {"agree": 2, "disagree": 4}, "on_each_pair's_order": {"agree": 11, "disagree": 4}, "mean_difference": 2.39, "mean_absolute_difference_as_percent_of_the_mean_size": 105.4, "mean_absolute_difference_in_changes_between_members_as_percent_of_their_mean_size": 46.9}}}, {"quantity": "the reaction energy, in eV", "methods_and_checks": [{"for": ["bare Si(100), with buckled dimers (p(2×2))", "bare amorphous InGaZnO₄", "bare anatase TiO₂(101)", "bare monoclinic ZrO₂(-111)", "bare α-Al₂O₃(0001)", "bare β-Si₃N₄(0001)"], "about": "Plane-wave PAW DFT on slabs in VASP 6.6.1, with no zero-point terms. A learned potential proposed the structures, r²SCAN+rVV10 converged them, and any other method is a single point on those. This sort of step missed our check against measurements. Against 2 measured activation energies of water's and methanol's sticking on Si(001), with zero-point terms added, r²SCAN+rVV10 was off by 0.45 eV on average (123% of their mean size), and too low in each. On the same structures the error was 0.27 eV (74%) in HSE06-D3(BJ), 0.33 eV (92%) in rev-vdW-DF2, 0.15 eV (40%) in RPBE. An apparent activation energy of sticking is only a rough measure of the saddle's energy from the gas. No precursor was checked. These checks, and any counts of repeated searches, are from calculations in our DFT code, another code. On our DFT code's structures for 81 cases, VASP's barriers and energies differed from that code's by a mean 0.016 eV in r²SCAN+rVV10 (1.4% of their mean size), by 0.009 eV or less in HSE06-D3(BJ) and RPBE (under 1%), and by 0.031 eV in rev-vdW-DF2 (3%). In the 38 quickest of 64 cases that were repeated whole, r²SCAN+rVV10's values differed by a median 0.013 eV (1%). But three of those searches ended with another path or site, and had values up to fourfold, or 1.5 eV, apart. RPBE has no dispersion term, so can put a state that dispersion binds, as it does a large adsorbed molecule, far too high. The methods' agreement is therefore also counted without it."}, {"for": ["bare α-quartz SiO₂(0001), closed by siloxane bridges"], "about": "Plane-wave PAW DFT on slabs in VASP 6.6.1, with no zero-point terms. A learned potential proposed the structures, r²SCAN+rVV10 converged them, and any other method is a single point on those. This sort of step missed our check against measurements. Against 2 measured activation energies of water's and methanol's sticking on Si(001), with zero-point terms added, r²SCAN+rVV10 was off by 0.45 eV on average (123% of their mean size), and too low in each. On the same structures the error was 0.27 eV (74%) in HSE06-D3(BJ), 0.33 eV (92%) in rev-vdW-DF2, 0.15 eV (40%) in RPBE. An apparent activation energy of sticking is only a rough measure of the saddle's energy from the gas. No precursor was checked. These checks, and any counts of repeated searches, are from calculations in our DFT code, another code. On our DFT code's structures for 81 cases, VASP's barriers and energies differed from that code's by a mean 0.016 eV in r²SCAN+rVV10 (1.4% of their mean size), by 0.009 eV or less in HSE06-D3(BJ) and RPBE (under 1%), and by 0.031 eV in rev-vdW-DF2 (3%). In the 38 quickest of 64 cases that were repeated whole, r²SCAN+rVV10's values differed by a median 0.013 eV (1%). But three of those searches ended with another path or site, and had values up to fourfold, or 1.5 eV, apart. RPBE has no dispersion term, so can put a state that dispersion binds, as it does a large adsorbed molecule, far too high. The methods' agreement is therefore also counted without it. A value “on a cluster” is a hybrid's on the slab, corrected to the named method on a cluster that is cut from it, and so isn't independent of that hybrid's."}], "members": [{"member": "bare Si(100), with buckled dimers (p(2×2))", "note": "Its own record lists a doubt.", "r²SCAN+rVV10": -3.0, "HSE06-D3(BJ)": -3.11, "rev-vdW-DF2": -2.8, "RPBE": -0.76}, {"member": "bare amorphous InGaZnO₄", "note": "Its own record lists a doubt. It lies at whichever site of one amorphous patch its own search chose, so a difference from another member can be that of their sites.", "r²SCAN+rVV10": -3.31, "HSE06-D3(BJ)": -3.38, "rev-vdW-DF2": -2.83, "RPBE": -0.75}, {"member": "bare anatase TiO₂(101)", "note": "Its own record lists a doubt. In its adsorbed state a bond of the gas is already over 20% longer.", "r²SCAN+rVV10": -1.87, "HSE06-D3(BJ)": -2.04, "rev-vdW-DF2": -1.56, "RPBE": 0.75}, {"member": "bare monoclinic ZrO₂(-111)", "note": "Its own record lists a doubt. ", "r²SCAN+rVV10": -2.28, "HSE06-D3(BJ)": -2.54, "rev-vdW-DF2": -1.96, "RPBE": 0.19}, {"member": "bare α-Al₂O₃(0001)", "note": "Its own record lists a doubt. In RPBE another of its products lies lower.", "r²SCAN+rVV10": -2.09, "HSE06-D3(BJ)": -2.34, "rev-vdW-DF2": -1.84, "RPBE": 0.17}, {"member": "bare α-quartz SiO₂(0001), closed by siloxane bridges", "note": "Its own record says why its value may be off, so it's left out here."}, {"member": "bare β-Si₃N₄(0001)", "note": "Its own record lists a doubt. In its adsorbed state a bond of the gas is already over 20% longer.", "r²SCAN+rVV10": -4.77, "HSE06-D3(BJ)": -4.99, "rev-vdW-DF2": -4.46, "RPBE": -2.0}], "agreement": {"margin": 0.03, "all methods but RPBE": {"on_each_member's_sign": {"agree": 6, "disagree": 0}, "on_each_pair's_order": {"agree": 14, "disagree": 0, "too_close_to_tell": 1}}, "all methods": {"on_each_member's_sign": {"agree": 3, "disagree": 3}, "on_each_pair's_order": {"agree": 13, "disagree": 0, "too_close_to_tell": 2}}, "HSE06-D3(BJ) against r²SCAN+rVV10": {"on_each_member's_sign": {"agree": 6, "disagree": 0}, "on_each_pair's_order": {"agree": 15, "disagree": 0}, "mean_difference": -0.18, "mean_absolute_difference_as_percent_of_the_mean_size": 6.2, "mean_absolute_difference_in_changes_between_members_as_percent_of_their_mean_size": 7.5}, "rev-vdW-DF2 against r²SCAN+rVV10": {"on_each_member's_sign": {"agree": 6, "disagree": 0}, "on_each_pair's_order": {"agree": 14, "disagree": 0, "too_close_to_tell": 1}, "mean_difference": 0.312, "mean_absolute_difference_as_percent_of_the_mean_size": 10.8, "mean_absolute_difference_in_changes_between_members_as_percent_of_their_mean_size": 8.5}, "RPBE against r²SCAN+rVV10": {"on_each_member's_sign": {"agree": 3, "disagree": 3}, "on_each_pair's_order": {"agree": 13, "disagree": 0, "too_close_to_tell": 2}, "mean_difference": 2.49, "mean_absolute_difference_as_percent_of_the_mean_size": 86.1, "mean_absolute_difference_in_changes_between_members_as_percent_of_their_mean_size": 20.2}}}]}